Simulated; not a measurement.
{"formula": "MnSe", "space_group": "Fm-3m", "property": "lattice thermal conductivity", "of": {"temperature_K": 300}, "method": {"name": "the phonons' Boltzmann equation with three-phonon, four-phonon and isotope scattering but none by spins, and wave-like tunnelling between branches, on forces from r²SCAN", "program": "The DFT code, phono3py 4.13 and FourPhonon 1.3, with our own scripts for the force constants", "known_error": "In our test of r²SCAN near 300 K on 44 crystals that are bonded in three dimensions, it lay typically 13% above single crystals' measured values and 50% above polycrystals', and one in ten was off by a factor of 2. None of those was a metal or a magnet, or held hydrogen."}, "notes": ["The conductivity is a mean over directions, for the perfect lattice as it is at 0 K, whether or not that survives to this temperature.", "The force constants were fitted to the forces in 66 randomly displaced supercells, with Born charges found by perturbation theory with PBEsol+U, on the crystal as relaxed in that, with a U of 3.9 eV on Mn.", "The strongest bonds set the cubic forces' share, which says little of a loosely held atom.", "The carriers' medians are weighted by the heat that each mode carries, and that of the free path needn't be the product of the other two. These medians follow whichever modes still carry the heat, so more scattering can raise them.", "Branches are counted from the lowest at each wavevector.", "The phonons' mesh has 9,261 wavevectors, and a listed mode's share of the heat is that of all its equivalent wavevectors together. The modes nearest Γ also stand for the longer waves that the mesh misses, so their shares, and those of the lowest frequencies, depend on the mesh. The four-phonon rates are sampled at random, so the lifetime and share of a mode that is scattered mostly that way can be far off.", "Tunnelling between branches is in the conductivity, and is left out of the shares of the heat and of the medians.", "The grains' walls are taken to scatter every phonon.", "The heat capacity and the diffusivity too are the vibrations' alone.", "Wavevectors q are in the reciprocal axes of the conventional cell.", "The remaining notes are on the crystal's structure and ground state.", "A real form can lie above another if it is made at high pressure or temperature. DFT can also misrank two forms, as r²SCAN puts rutile above anatase, and hcp Co above bcc.", "The competing phase MnSe in space group F-43m has its ions in tetrahedra, and isn't the usual form, which is rock salt.", "r²SCAN can choose the wrong magnetic order, or give one to a crystal that really has none."], "caution": "The crystal's structure or ground state is in some doubt; see the notes after the results.", "values": {"conductivity_W_per_m_K": 4.7, "isotopically_pure_conductivity_W_per_m_K": 4.8, "conductivity_in_100_nm_grains_W_per_m_K": 3.3, "frequency_below_which_heat_is_carried_in_100_nm_grains_cm-1": {"50%": 91, "90%": 144}, "percent_of_heat_by_the_lowest_three_branches_in_100_nm_grains": 80, "lattice_thermal_diffusivity_mm2_per_s": 2.4, "isochoric_heat_capacity_MJ_per_m3_K": 2.01, "heat_carriers": {"median_free_path_nm": 11, "median_speed_km_per_s": 2.5, "median_lifetime_ps": 3.8, "percent_of_heat_capacity_that_carries_half_the_heat": 2.2}, "frequency_below_which_heat_is_carried_cm-1": {"50%": 66, "90%": 138}, "percent_of_heat_by_frequency_cm-1": {"0 to 20": 13, "20 to 40": 23, "40 to 60": 11, "60 to 80": 11, "80 to 100": 11, "100 to 120": 13, "120 to 140": 8, "140 to 160": 6, "over 160": 3}, "percent_of_heat_by_branch": {"1": 29, "2": 22, "3": 35, "4": 7, "5": 5, "6": 2}, "modes_that_carry_the_most_heat": [{"branch": 3, "at": "q = (1/21, 1/21, 1/21)", "equivalent_wavevectors": 8, "frequency_cm-1": 24, "speed_km_per_s": 4.6, "lifetime_ps": 94, "percent_of_heat": 7.1}, {"branch": 2, "at": "q = (2/21, 0, 0)", "equivalent_wavevectors": 6, "frequency_cm-1": 15, "speed_km_per_s": 2.5, "lifetime_ps": 390, "percent_of_heat": 6.2}, {"branch": 1, "at": "q = (2/21, 0, 0)", "equivalent_wavevectors": 6, "frequency_cm-1": 15, "speed_km_per_s": 2.5, "lifetime_ps": 390, "percent_of_heat": 6.2}, {"branch": 1, "at": "q = (2/21, 2/21, 0)", "equivalent_wavevectors": 12, "frequency_cm-1": 21, "speed_km_per_s": 2.5, "lifetime_ps": 170, "percent_of_heat": 4.5}, {"branch": 1, "at": "q = (4/21, 2/21, 0)", "equivalent_wavevectors": 24, "frequency_cm-1": 33, "speed_km_per_s": 2.3, "lifetime_ps": 77, "percent_of_heat": 2.8}, {"branch": 3, "at": "q = (2/21, 2/21, 0)", "equivalent_wavevectors": 12, "frequency_cm-1": 38, "speed_km_per_s": 4.5, "lifetime_ps": 16, "percent_of_heat": 1.3}, {"branch": 3, "at": "q = (2/21, 2/21, 2/21)", "equivalent_wavevectors": 8, "frequency_cm-1": 47, "speed_km_per_s": 4.5, "lifetime_ps": 24, "percent_of_heat": 1.2}, {"branch": 1, "at": "q = (1/7, 1/21, 1/21)", "equivalent_wavevectors": 24, "frequency_cm-1": 25, "speed_km_per_s": 2.4, "lifetime_ps": 24, "percent_of_heat": 1.0}], "heat_capacity_weighted_anharmonic_linewidth_percent_of_frequency": 3.7, "cubic_forces_at_classical_thermal_displacements_percent_of_harmonic": 25, "four_phonon_percent_of_heat_carrying_phonons_scattering": 23, "tunnelling_percent_of_conductivity": 4}, "structure": {"cell": {"a": 5.423}, "sites": [["Mn", "4a", 0, 0, 0], ["Se", "4b", 0.5, 0.5, 0.5]], "relaxed_in": "r²SCAN", "starting_structure": "a measured one from the Crystallography Open Database"}, "ground_state": {"method": "r²SCAN", "program": "dft", "energy_above_hull_meV_per_atom": 40, "magnetic_order": "antiferromagnetic"}, "notes_on_the_results": {"notes": ["The forces are those of the antiferromagnetic state that was calculated, at 0 K. Its spins then have less symmetry than the crystal, so the fit averages the force constants over their domains, and misses the harmonic forces by 7.1%. Heat that the spins carry is left out, and so is their scattering of phonons. That scattering would lower the lattice's part, above all where the spins are disordered. In our test at 300 K, MnF₂, MnO and MnTe, and NiO and Fe₂O₃ with a U, came out at 0.7 to 1.4 times their measured conductivities, but Cr₂O₃ at 3.4 times.", "The conductivity would be 38% higher without four-phonon scattering, and 1% higher in the relaxation-time approximation.", "Our own correction for the longest sound waves, which phono3py's mesh samples poorly, gives 9% of the conductivity.", "Tunnelling isn't calculated again for the mean values without four-phonon scattering, with one isotope of each element and in grains, but is held at 0.17 W/(m K).", "By the fitted force constants, the lowest optical mode at Γ is 136 cm⁻¹, with 59% of its kinetic energy on Mn and 41% on Se; and the lowest mode of the waves that double the cell, at X, is 60 cm⁻¹, moving the atoms mostly across the wavevector, with 61% of its kinetic energy on Mn and 39% on Se.", "A separate calculation of its harmonic spectrum, by frozen waves, found no imaginary mode at its own wavevectors.", "The remaining notes are on the crystal's structure and ground state.", "The crystal lies 40 meV per atom above another structure of this formula, a measured one (COD 1010117) in space group F-43m.", "Without a U, the gap in r²SCAN of a compound with moments on an open d shell can be several times too narrow."]}, "run_times": {"this_property": ["Drawing of randomly displaced supercells: 1 s on 4 vCPUs (AMD EPYC).", "r²SCAN single point, 52 runs (spin-polarised): from 16 s (32 atoms, 10 k-points) to 79 s (32 atoms, 36 k-points) on 16 vCPUs (AMD EPYC), summing to 24 min.", "r²SCAN single point, 18 runs (spin-polarised): from 37 s (16 atoms, 3×3×3 k-mesh) to 60 s (20 atoms, 18 k-points) on 4 vCPUs (AMD EPYC), summing to 15 min.", "PBEsol+U single point, 2 runs (4 atoms, spin-polarised): 5 s (108 k-points) and 9 s (500 k-points) on 4 vCPUs (AMD EPYC).", "PBEsol+U relaxation (4 atoms, 108 k-points, spin-polarised, 4 steps): 7 s on 4 vCPUs (AMD EPYC).", "PBEsol+U single point with band energies, 2 runs (4 atoms, 500 k-points, spin-polarised): 7 s (bands at 8 k-points) and 9 s (bands at 99 k-points) on 4 vCPUs (AMD EPYC).", "PBEsol+U DFPT permittivity and Born charges with their ground state (4 atoms, 196 k-points, 256-point k-mesh for the field's response in a reduced basis, 4,224-point k-mesh for the sum of the electric susceptibility, spin-polarised): 5.8 min on 4 vCPUs (AMD EPYC).", "phono3py and FourPhonon, phonon Boltzmann transport with three-phonon scattering and randomly sampled four-phonon processes, after a fit of force constants to given forces (2 atoms, 9,261 three-phonon q-points): 1.7 min on 16 vCPUs (Intel Xeon).", "Together these used 8.2 vCPU-hours."]}}